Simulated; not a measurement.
{"formula": "Ti2Pt2AlSb", "space_group": "I-42d", "property": "second-order optical susceptibility", "method": {"name": "r²SCAN perturbation theory to third order, for the electrons at low frequency with the ions held", "program": "The DFT code, with our own scripts for the figures over directions", "known_error": "In our tests on CdTe, ZnGeP₂, GaAs and ZnO, whose gaps in r²SCAN are under 1.5 eV, the largest entries were 1.2, 1.2, 1.35 and 3.2 times those measured with infrared light (ZnO's by Zu et al., arXiv:2304.14532), and a smaller entry was far rougher."}, "notes": ["The response has local fields but no excitons, and keeps r²SCAN's own gap, which is about 1.0 eV on its k-mesh, though a mesh can miss the band edges.", "d is half of χ⁽²⁾, in Voigt's notation with x, y and z along a, b and c. Symmetry, and Kleinman's at low frequency, gives the entries that aren't listed, and all change sign in the inverted crystal.", "A powder's d is Kurtz and Perry's root mean square over orientations, which ignores phase matching. The largest d is a size, without its sign.", "A direction in square brackets is a lattice vector's.", "The values leave out spin–orbit coupling.", "The remaining notes are on the crystal's structure and ground state.", "In an intermetallic compound, boride, carbide or silicide of a transition metal, the gap in r²SCAN can be too wide as well as too narrow.", "With spin–orbit coupling a gap in r²SCAN is usually too narrow, so it needn't be nearer the real one than the gap without."], "structure": {"cell": {"a": 6.091, "c": 12.174}, "sites": [["Ti", "8c", 0, 0, 0.2446], ["Pt", "8d", 0.2363, 0.25, 0.125], ["Al", "4a", 0, 0, 0], ["Sb", "4b", 0, 0, 0.5]], "relaxed_in": "r²SCAN", "starting_structure": "a calculated one from the Open Quantum Materials Database"}, "values": {"powder_d_pm_per_V": 62.5, "largest_d_with_pump_and_harmonic_polarised_alike_pm_per_V": 85.4, "light_polarised_for_that_d": "along [221]", "d_pm_per_V": {"d14": -74.0}, "refractive_indices_for_light_polarised": {"across c": 4.269, "along c": 4.28}, "miller_ratio_pm_per_V": 0.012}, "ground_state": {"method": "r²SCAN", "program": "dft", "energy_above_hull_meV_per_atom": 0, "magnetic_order": "none"}, "notes_on_the_results": {"notes": ["Miller's ratio is the powder's d over the cube of the mean linear susceptibility. The run bounds its own numerical error at 0.38 pm/V in an entry of d."]}, "run_times": {"this_property": ["r²SCAN DFPT Raman tensors and χ⁽²⁾ with their ground state (12 atoms, 4×4×4 k-mesh, 6×6×6 k-mesh for the density and further k-points of its own for the field's response): 5.2 min on 16 vCPUs (Intel Xeon)."]}}